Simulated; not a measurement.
{"formula": "Bi2Se2S", "space_group": "R3m", "property": "refractive index and optical absorption", "method": {"name": "r²SCAN+rVV10 by independent particles, moved to HSE06's gap, without excitons, local fields, phonons or spin–orbit coupling", "program": "dft", "known_error": "In our test on PbTe, whose gap spin–orbit coupling nearly closes, this method falsely made it a solar cell of 28% efficiency."}, "notes": ["Local fields would lower the index and the absorption most for light polarised perpendicular to its layers. In our tests on four layered semiconductors, that index less the one within the layers was 0.2 to 0.6 too high, so a large birefringence may be half the real one, and a small one many times too small or of the wrong sign. If p, d or f levels of Bi form a band edge, spin–orbit coupling mixes them, which can brighten a weak or forbidden transition, though not one that parity forbids.", "The onsets share the error of HSE06's gap. In our tests on 56 compounds of Tl, Pb or Bi, HSE06 without spin–orbit coupling missed the measured gap by 0.5 eV on average, and was usually too wide.", "The remaining notes are on the crystal's structure and ground state.", "The ground state's two gaps alone don't show whether spin–orbit coupling has inverted the bands.", "Without spin–orbit coupling, the gap in r²SCAN+rVV10 of a compound of Pb, Bi or Po can be far wider than the real one, as it is in PbTe and Bi₂Te₃.", "With spin–orbit coupling a gap in r²SCAN+rVV10 is usually too narrow, unless the bands are inverted, so it needn't be nearer the real one than the gap without."], "caution": "Some of these results are doubtful; see the notes after them.", "values": {"refractive_index_at_long_wavelengths": 3.88, "electronic_permittivity": 15.0, "refractive_index_at_589_nm": 5.32, "refractive_index_at_589_nm_by_polarisation": {"across c": 5.51, "along c": 4.93}, "birefringence_at_long_wavelengths": 0.21, "birefringence_at_589_nm": 0.578, "abbe_number": null, "onset_of_direct_absorption_at_1_per_μm_eV": 1.43, "onset_above_band_gap_eV": 0.32, "onset_of_direct_absorption_at_10_per_μm_eV": 2.09, "direct_absorption_at_589_nm_per_μm": 11, "efficiency_of_an_ideal_solar_cell_0.5_μm_thick_by_direct_absorption_percent": 24.7}, "structure": {"cell": {"a": 4.104, "c": 28.899}, "sites": [["Bi", "3a", 0, 0, 0], ["Bi", "3a", 0, 0, 0.1981], ["Se", "3a", 0, 0, 0.3876], ["Se", "3a", 0, 0, 0.5985], ["S", "3a", 0, 0, 0.8168]], "relaxed_in": "r²SCAN+rVV10", "starting_structure": "a calculated one from the Open Quantum Materials Database"}, "ground_state": {"method": "r²SCAN+rVV10", "program": "dft", "energy_above_hull_meV_per_atom": 23, "magnetic_order": "none"}, "notes_on_the_results": {"notes": ["Spin–orbit coupling takes much of HSE06's gap, so this spectrum, which lacks it, may be far from the real one.", "Every transition is moved up by 0.24 eV, which makes the least direct gap 1.11 eV, as in HSE06. That is also its band gap.", "The transition across r²SCAN+rVV10's least direct gap, at Γ, is weak: its Kane energy 2|p|²/m is 0.32 eV, as a mean over polarisations (0.00 across c and 0.97 along c). The first transition at that point whose mean Kane energy is 1 eV or more lies 1.10 eV higher.", "Direct absorption that is under 1 per μm, but can still matter in a thick piece, begins at the least direct gap of 1.11 eV.", "The polarisations' onsets lie close together: their spread, from where one reaches 1 per μm to where all do, is 0.05 eV.", "Up to 8 eV, the mean ε₂, smoothed, has peaks of 38 at 3.2 eV and 2.7 at 6.6 eV.", "Light of 589 nm lies above the direct gap, so the index there is the real part of a complex one, which we haven't tested and which can change fast with the wavelength. The mean index rises by 0.6550 from 656 to 486 nm, for an Abbe number of 6.6, which doesn't count, since the crystal absorbs at or near those wavelengths.", "Sunlight (AM1.5G) offers 44.0 mA/cm² above the band gap of 1.11 eV, of which a film 500 nm thick on a mirror, with no reflection at its front, absorbs 33.1. With only the radiative loss of a perfect absorber with that gap, a film's efficiency would be 24.7%.", "Spin–orbit coupling, which is left out, narrows the least direct gap by 0.73 eV, and may move the onsets by as much. A solar cell's efficiency could be far from this one.", "Spin–orbit coupling may invert these bands, which would make this spectrum's edge false.", "The remaining notes are on the crystal's structure and ground state.", "The crystal lies 23 meV per atom above another structure of this formula, one built by analogy with a form of Bi₂Te₂S, in space group R-3m."]}, "run_times": {"this_property": ["HSE06 single point with band energies (5 atoms, 121 k-points, bands at 5 k-points): 22 s on 16 vCPUs (Intel Xeon).", "r²SCAN+rVV10 single point with independent-particle optics, 2 runs (5 atoms, 338 k-points): 23 s (1 k-point for the optics, 9 empty bands) and 13 min (26 empty bands) on 4 vCPUs (AMD EPYC).", "Together these used 61 vCPU-minutes."]}}